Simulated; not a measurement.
{"property": "capture of carriers at a defect's level", "host": "α-quartz SiO₂", "formula": "SiO2", "space_group": "P3_221", "defect": "C on a site of Si next to Sn on a site of Si", "symbol": "C_Si–Sn_Si", "level": "(+1/0)", "method": "Every value is calculated by DFT, and not measured, in our plane-wave PAW DFT code. Each is under its method's name: the screened hybrid HSE06; DD-r²SCAN, which is r²SCAN with a share of 1/ε∞ = 0.417 of unscreened exact exchange; the middle-range hybrid HISS; or plain r²SCAN, whose gap is too narrow. The cell has 144 sites, on r²SCAN's lattice, with one mean-value k-point and smooth cutoffs centred on 510 eV (HSE06 and HISS) and 540 eV (DD-r²SCAN and r²SCAN). Each charge's start came from a search of many sites, shapes and spins in r²SCAN and HSE06, on an earlier build. HSE06 relaxed those starts. To find two states that a downhill path joins, one charge's structure is then given the other charge and relaxed. Each method relaxed both states at those spins, and followed each along the line through the minima, with closed shells kept unpolarised. Lower electronic states were searched for at both minima's structures, and not at the other points. The points take a looser SCF tolerance than the default, which moved a test's energy by under 0.2 meV. Where the carrier leaves its orbital on the defect, the difference of the two curves is extended as a straight line. Levels have Kumagai and Oba's correction (Phys. Rev. B 89, 195205), and count from that method's own band edges. The ions beyond the cell are added, as a second vibration that a point charge displaces, to the relaxation energies, Huang–Rhys factors, light, barriers and cross-sections. Cross-sections follow Alkauskas, Yan and Van de Walle (Phys. Rev. B 90, 075202), on each method's anharmonic curves. All take HSE06's electron–phonon coupling with the bands within 26 meV of the edge, uncorrected for the cell's charge, and a point charge's Sommerfeld factor at HSE06's harmonic mean mass. That analysis is by our own code. There is no spin–orbit coupling, dispersion term, vibrational entropy or narrowing of the gap by vibrations.", "lab_check": {"result": "This kind missed most of the marks that were set before it was compared with measurements. Only its levels passed. The figures are HSE06's, mostly for Si, Ge and GaN, and no gate oxide or silicon nitride was checked.", "levels": "Passed in HSE06 and DD-r²SCAN, and missed in the other two. 55 of 57 were found, and missed by 0.13 eV on average (10% of the gap), and by up to 0.67. DD-r²SCAN's missed by 0.13, HISS's by 0.18 and r²SCAN's by 0.28. Differences within a host missed by 0.14 eV, which is 90% of their mean size, though those over 0.2 eV had the right sign in 93% of pairs. The only three in oxides (Ga₂O₃ and ZnO) were all about 0.4 eV too shallow (34 to 71% of their depth). HSE06's gaps of GaN and AlN are 8% too narrow, and the other hybrids' 5 to 16% too wide. Oxides' gaps may be further off.", "relaxation_energies": "Missed. 20 were too large by 0.17 eV on average (53% of the measured mean), as an offset and not a factor, and the other hybrids' were larger still. In GaN about 0.07 eV of that comes from how the measured ones are defined. Changes within a host were good to 28%, and those over 0.1 eV had the right sign in 96% of pairs. Ten phonon energies were 37% too low, largely as they leave out the ions beyond the cell.", "light": "Missed. All 16 energies were too low, by 0.45 eV on average (17%; DD-r²SCAN's missed by 12% and HISS's by 11%) and by up to 1.3 in ZnO, though changes over 0.2 eV within a host all had the right sign. Ten widths in GaN were within 11% on average, but their order was unreliable.", "cross_sections": "Missed badly. 30 of 44 got a value. The 16 that release under three times their relaxation energy were off by a median factor of 10, and by up to 10⁵. The other 14 were off by a median factor of about 6,000, and by up to 10¹⁰ or more, nearly all too low, as were all 7 at attractive centres.", "barriers": "Missed. The cross-sections' own had a value for only 11, which missed by 0.02 eV on average, or as much as their size. Of the 16 classical barriers on the curves, 8 were under 0.1 eV, and the rest were 0.12 to 2.3 eV. So a high barrier or a small cross-section here doesn't show that the real capture is slow."}, "known_error": "A random sample, of 69 levels of 25 defects, was repeated in HSE06 in a cell about twice as large, at one k-point. In gaps over 2 eV the levels moved by 0.3% of the gap on average, the relaxation energies by 1.5% of their mean and the barriers by 5% of theirs. In narrower gaps those were 1.3%, 7% and 27%, the last mostly in a few cases. Cross-sections typically moved under twofold, but at worst by over 10⁵ (in Ge). By the later, fuller set of those repeats, about one in nine distances between the minima, and one in seven Huang–Rhys factors, moved by 10% or more. Searching 26 crossings in all coordinates changed their barriers by about 20% of their mean, and lowered 5 by over 0.1 eV. In a small cell, VASP's HSE06 repeated 172 sums of the two relaxation energies to 0.3% of their mean in the wider gaps, and to 0.5% in the narrower. In one more it ended in another electronic state, and was 55% higher. A barrier that rests on an extended curve is rough. Searching 61 defects again, with three times the random moves, found a lower state at 7 of their 183 stable charges (4%).", "definitions": "Q is the mass-weighted distance along the straight line from the higher charge's minimum (x = 0) to the lower's (x = 1). A charge's relaxation energy is its energy at the other's structure above its own minimum. Its phonon energy is from the cell's curvature along Q about that minimum, and its Huang–Rhys factor counts the phonons in its relaxation. A barrier on the curves is the least classical energy at which the two states meet, with the carrier at its band's edge. Tunnelling or a crossing off the line can make a real activation energy far lower, and a repulsive centre's field adds to it. Marcus's is (released − λ)²/4λ, for the mean relaxation energy λ, where the two are within twofold. A capture is inverted if it releases more than the final charge's relaxation energy. Light's energies are vertical ones, between the level and that band's edge. They're given where they lie in the gap and both charges keep the carrier on the defect, and don't show that it glows. A width is at half height, for a Gaussian. It takes one vibration along the line for all those in the cell, and so is narrower than they would give wherever soft and stiff ones both take part. A cross-section is for direct capture by many phonons alone, into one final structure, and is the coefficient over √(3kT/m), with the density-of-states mass. It leaves out capture through excited or hydrogen-like states, other vibrations, Auger capture and light, so a real one can be far larger. The carrier is taken to be in its band, though many oxides trap holes by themselves. A host's atom between the sites, with an empty site beside it, has sometimes just swung aside by about 1 Å, with its bonds whole. A small v is a vacancy.", "notes_with_values_in_HSE06_unless_they_name_another_method": ["Some of these results are doubtful; see the notes after them."], "band_gap_eV": {"HSE06": 7.82, "DD-r²SCAN": 10.58, "HISS": 8.97, "r²SCAN": 6.61}, "level_above_valence_band_eV": {"HSE06": 0.17, "DD-r²SCAN": 2.17, "HISS": 0.98, "r²SCAN": -0.22}, "distance_between_the_minima_u½Å": {"HSE06": 2.46, "DD-r²SCAN": 5.75, "HISS": 5.62, "r²SCAN": 1.0}, "longest_move_of_an_atom_Å": {"HSE06": 0.16, "DD-r²SCAN": 0.66, "HISS": 0.65, "r²SCAN": 0.06}, "part_of_each_relaxation_energy_from_ions_beyond_the_cell_eV": 0.33, "states": [{"charge": 1, "net_spin_μB": 1, "structure_in_HSE06": "One C lies on a 4-fold site of Si, with 4 O at 1.34 to 1.42 Å. One Sn lies on a 4-fold site of Si, with 4 O at 1.89 to 2.05 Å. Those two atoms are 3.16 Å apart.", "relaxation_is_a_rough_one_from_an_extended_curve_in": "HSE06, HISS and r²SCAN", "relaxation_energy_eV": {"HSE06": 1.07, "DD-r²SCAN": 1.89, "HISS": 1.86, "r²SCAN": 0.38}, "phonon_energy_meV": {"HSE06": 32, "DD-r²SCAN": 28, "HISS": 28, "r²SCAN": 19}, "Huang_Rhys_factor": {"HSE06": 26.0, "DD-r²SCAN": 58.0, "HISS": 56.0, "r²SCAN": 5.1}}, {"charge": 0, "net_spin_μB": 0, "structure_in_HSE06": "One C lies on a 4-fold site of Si, with 4 O at 1.38 to 1.39 Å. One Sn lies on a 4-fold site of Si, with 4 O at 1.91 to 1.93 Å. Those two atoms are 2.98 Å apart.", "relaxation_energy_eV": {"HSE06": 1.42, "DD-r²SCAN": 3.28, "HISS": 3.27, "r²SCAN": 0.44}, "phonon_energy_meV": {"HSE06": 40, "DD-r²SCAN": 70, "HISS": 71, "r²SCAN": 30}, "Huang_Rhys_factor": {"HSE06": 30.0, "DD-r²SCAN": 45.0, "HISS": 44.0, "r²SCAN": 6.2}}], "electron_capture": {"reaction": "C_Si–Sn_Si(+1) + e⁻ → C_Si–Sn_Si(0)", "centre": "attractive", "energy_released_eV": {"HSE06": 7.65, "DD-r²SCAN": 8.41, "HISS": 7.99, "r²SCAN": 6.83}, "barrier_rests_on_an_extended_curve_in": "r²SCAN", "barrier_on_the_curves_eV": {"HSE06": "over 2.5", "DD-r²SCAN": "not found, as the level stops moving", "HISS": "not found, as the level stops moving", "r²SCAN": "over 2.5"}, "Marcus's_barrier_eV": {"HSE06": "over 2.5", "DD-r²SCAN": "over 2.5", "HISS": "over 2.5", "r²SCAN": "over 2.5"}, "emitted_light_eV": {"HSE06": 6.23, "DD-r²SCAN": 5.13, "HISS": 4.72, "r²SCAN": 6.39}, "its_width_at_0_K_eV": {"HSE06": 0.7, "DD-r²SCAN": 0.55, "HISS": 0.56, "r²SCAN": 0.5}, "absorbed_light_that_frees_the_carrier_eV": {"DD-r²SCAN": 10.3}, "doubts_on_the_cross_section": "In HSE06 the capture releases over three times its relaxation energy, where one vibration gives far too little, and other routes usually take over. An attractive centre often captures much faster through its hydrogen-like states.", "direct_multiphonon_cross_section_at_300_K_cm²": {"HSE06": "under 1e-24", "r²SCAN": "under 1e-24"}, "in_HSE06": {"coupling_eV_per_u½Å": 0.02, "coupling_taken_at": "C_Si–Sn_Si(+1)", "Sommerfeld_factor_at_300_K": 25.0}}, "hole_capture": {"reaction": "C_Si–Sn_Si(0) + h⁺ → C_Si–Sn_Si(+1)", "centre": "neutral", "energy_released_eV": {"HSE06": 0.17, "DD-r²SCAN": 2.17, "HISS": 0.98, "r²SCAN": -0.22}, "barrier_rests_on_an_extended_curve_in": "HSE06, DD-r²SCAN and HISS", "barrier_on_the_curves_eV": {"DD-r²SCAN": 0.01}, "Marcus's_barrier_eV": {"HSE06": 0.23, "DD-r²SCAN": 0.02, "HISS": 0.24, "r²SCAN": 0.24}, "emitted_light_eV": {"DD-r²SCAN": 0.28}, "absorbed_light_that_frees_the_carrier_eV": {"HSE06": 1.59, "DD-r²SCAN": 5.45, "HISS": 4.26, "r²SCAN": 0.21}, "direct_multiphonon_cross_section_at_300_K_cm²": {"HSE06": 7.2e-18, "r²SCAN": 1.1e-19}, "in_HSE06": {"coupling_eV_per_u½Å": 0.02, "coupling_taken_at": "C_Si–Sn_Si(+1)", "Sommerfeld_factor_at_300_K": 1.0, "coefficient_at_300_K_cm³_per_s": 4.1e-11, "cross_section_cm²": {"150 K": 4.9e-19, "450 K": 2.9e-17}, "its_activation_energy_near_300_K_eV": 0.1}}, "agreement_between_methods": {"the_level_lies": {"in the gap's lower half": "HSE06, DD-r²SCAN and HISS", "outside the gap": "r²SCAN"}, "the_lower_barrier_on_the_curves_is": {"the hole's": "HSE06 and r²SCAN"}, "the_electron's_capture_is": {"inverted": "HSE06, DD-r²SCAN, HISS and r²SCAN"}, "the_hole's_capture_is": {"not inverted": "HSE06, HISS and r²SCAN", "inverted": "DD-r²SCAN"}, "range_of_λ_among_the_hybrids_as_percent_of_its_mean": 63}, "atoms_in_HSE06": {"orbital_that_takes_the_carrier": "By Löwdin's projections at x = 0.5 and one k-point, which can make like atoms differ, it has 40% on O3 (mostly p), 32% on O4 (mostly p), 7% on O1 (mostly p) and 6% on O8 (mostly p), and 3% on the half of the atoms that is furthest from the defect.", "bonds_and_near_distances_that_change_most_Å_from_+1_to_0": ["O3–O4 2.07 → 2.25", "O3–Sn1 2.055 → 1.933", "Si2–O4 1.725 → 1.633", "O2–C1 1.340 → 1.392", "O1–C1 1.337 → 1.384", "O4–C1 1.419 → 1.382", "O1–Si1 1.681 → 1.647"], "columns": "atom | place at x = 0, in Å from the defect's middle | move to x = 1, in Å | moments at x = 0 and 1, in μB | Bader charges likewise", "nearest_atoms": ["C1 | -0.48 1.21 0.89 | -0.07 -0.09 0.00 | 0.01 0.00 | 2.35 2.30", "Sn1 | 0.48 -1.21 -0.89 | -0.06 0.13 0.03 | 0.01 0.00 | 2.61 2.62", "O1 | -0.93 2.38 0.41 | -0.02 -0.01 0.02 | 0.02 0.00 | -1.40 -1.41", "O2 | 0.79 1.28 1.29 | 0.00 -0.11 -0.07 | 0.01 0.00 | -1.42 -1.42", "O3 | -0.74 0.20 -0.04 | -0.05 0.02 -0.08 | 0.46 0.00 | -0.91 -1.21", "O4 | -1.28 0.64 1.91 | 0.02 0.12 0.10 | 0.40 0.00 | -1.09 -1.42", "O5 | 1.61 -1.81 0.51 | 0.01 0.01 -0.05 | 0.00 0.00 | -1.45 -1.48", "O6 | -0.70 -2.46 -1.67 | 0.04 0.02 0.02 | 0.00 0.00 | -1.45 -1.49", "O7 | 1.54 -0.52 -2.29 | 0.01 -0.03 -0.01 | 0.02 0.00 | -1.45 -1.48", "Si1 | -1.81 2.98 -0.89 | 0.03 -0.03 0.02 | 0.00 0.00 | 3.35 3.34", "Si2 | -2.88 0.86 2.54 | 0.08 0.03 0.02 | 0.01 0.00 | 3.34 3.35", "O8 | -2.71 1.97 3.66 | -0.12 0.02 0.07 | 0.04 0.00 | -1.64 -1.67"]}, "curves_in_HSE06": {"columns": "x | Q in u½Å | the cell's energy in eV above its own minimum, of C_Si–Sn_Si(+1) | of C_Si–Sn_Si(0). Brackets mark a point that the curve leaves out, as one charge's electrons are changing their state there or before it, and a dash one that wasn't obtained.", "points": ["-1.81 | -4.45 | 2.597 | 7.621", "-1.33 | -3.27 | 1.401 | 5.459", "-0.88 | -2.16 | 0.605 | 3.652", "-0.44 | -1.09 | 0.153 | 2.215", "0.00 | 0.00 | 0.000 | 1.087", "0.25 | 0.62 | 0.045 | 0.620", "0.50 | 1.23 | 0.169 | 0.279", "0.75 | 1.85 | (0.316) | 0.071", "1.00 | 2.46 | (0.428) | 0.000", "1.35 | 3.33 | (0.613) | 0.145", "1.71 | 4.22 | – | 0.607", "2.08 | 5.11 | – | 1.408", "2.45 | 6.03 | – | 2.608"]}, "host_crystal": {"primitive_cell_Å": ["4.9192 0.0000 0.0000", "-2.4596 4.2602 0.0000", "0.0000 0.0000 5.4160"], "supercell_matrix": [[-2, 1, 0], [-2, -3, 0], [2, 1, 2]], "nearest_image_Å": 13, "means_over_directions_in_r²SCAN": {"optical_permittivity": 2.4, "static_permittivity": 4.5, "mean_longitudinal_optical_phonon_meV": 124}, "masses_of_one_band_and_valley_in_HSE06": {"electron": {"density_of_states": 0.49, "harmonic_mean": 0.49}, "hole": {"density_of_states": 4.2, "harmonic_mean": 3.0}}}, "notes_on_the_results": {"notes_with_values_in_HSE06_unless_they_name_another_method": ["This C_Si–Sn_Si(+1) lies 0.67 eV above the lowest that was found at that charge, and so is metastable. The level between the two charges' lowest states is at 0.84 eV from the valence band's edge.", "In DD-r²SCAN and HISS an atom ended over 0.25 Å from its start, so the values are for another structure than HSE06's.", "In DD-r²SCAN and HISS the level stops moving along the line before it reaches the conduction band. An excited state, which an extended curve may follow, or other motions could still take it there, so this doesn't show that electrons are captured slowly.", "In DD-r²SCAN the carrier changes its orbital on the defect between the minima. The curves keep to one orbital, so barriers beyond that change are less sure.", "In DD-r²SCAN and HISS an atom moves by over 0.6 Å, so one straight vibration describes the change only roughly.", "In r²SCAN the level lies outside the gap, so one of the two charges would give up its carrier to a band.", "In r²SCAN the carrier's orbital reaches across much of the cell, so its values may depend on the cell's size.", "A level that involves a strongly relaxed state can depend on the cell. "]}, "run_times": ["HSE06 relaxation and search for lower electronic states in our DFT code, 4 runs (144 atoms): 17 to 33 s each on one H100.", "HSE06 in our DFT code: both charges' relaxations, the points of both curves, and the searches for lower electronic states (144 atoms): 201 s on one H100.", "HSE06 relaxation of the perfect supercell, and band edges in the primitive cell, in our DFT code (144 atoms): 15 s on one H200.", "HSE06 electron–phonon couplings with the band edges in our DFT code (144 atoms): 76 s on one H100.", "DD-r²SCAN in our DFT code: both charges' relaxations, the points of both curves, and the searches for lower electronic states (144 atoms): 255 s on one H100.", "DD-r²SCAN relaxation of the perfect supercell, and band edges in the primitive cell, in our DFT code (144 atoms): 14 s on one H200.", "HISS in our DFT code: both charges' relaxations, the points of both curves, and the searches for lower electronic states (144 atoms): 268 s on one H100.", "HISS relaxation of the perfect supercell, and band edges in the primitive cell, in our DFT code (144 atoms): 24 s on one H200.", "r²SCAN in our DFT code: both charges' relaxations, the points of both curves, and the searches for lower electronic states (144 atoms): 604 s on 32 vCPUs (AMD EPYC 9755).", "r²SCAN relaxation of the perfect supercell, and band edges in the primitive cell, in our DFT code (144 atoms): 10 s on 32 vCPUs (AMD EPYC)."]}